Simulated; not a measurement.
{"formula": "NaAg3S2", "space_group": "Fd-3m", "property": "electric field gradients and quadrupole couplings", "method": {"name": "r²SCAN", "program": "dft", "known_error": "In our tests on 74 crystals, 83 quadrupole couplings of various elements lay typically 10% from the measured ones, and within 25% four times in five, though small ones can be far off."}, "notes": ["The gradients are for atoms at rest. Vzz is the tensor's principal value of largest size. A coupling is the size of eQVzz/h, for the isotope's tabulated quadrupole moment Q (Stone, IAEA, INDC(NDS)-0833, 2021).", "The remaining notes are on the crystal's structure and ground state.", "r²SCAN puts Cu's and Ag's filled d levels too high, so such a compound's gap is typically 0.6 to 1.1 eV too narrow, and can close."], "caution": "The crystal's structure or ground state is in some doubt; see the notes after the results.", "values": {"sites": {"Na": {"Vzz_1e21_V_per_m2": -0.21, "asymmetry": 0.0, "Vzz_axis": "along ⟨111⟩", "isotope": "23Na", "quadrupole_coupling_size_MHz": 0.538, "highest_NQR_line_MHz": 0.269}, "Ag": {"Vzz_1e21_V_per_m2": -15.8, "asymmetry": 0.18}, "S": {"Vzz_1e21_V_per_m2": 2.4, "asymmetry": 0.0, "isotope": "33S", "quadrupole_coupling_size_MHz": 4.03, "highest_NQR_line_MHz": 2.02}}}, "structure": {"origin_choice": 2, "cell": {"a": 12.407}, "sites": [["Na", "16c", 0, 0, 0], ["Ag", "48f", 0.4534, 0.125, 0.125], ["S", "32e", 0.2359, 0.2359, 0.2359]], "relaxed_in": "r²SCAN", "starting_structure": "a measured one from the Crystallography Open Database"}, "ground_state": {"method": "r²SCAN", "program": "dft", "energy_above_hull_meV_per_atom": 0, "magnetic_order": "none"}, "notes_on_the_results": {"notes": ["Among the atoms of Na, Vzz lies along 4 different directions.", "The remaining notes are on the crystal's structure and ground state.", "Learned potentials relaxed some other structures of this formula and put them higher, and DFT didn't calculate them, so one may still be lower."]}, "run_times": {"this_property": ["r²SCAN single point with electric field gradients (24 atoms, 5×5×5 k-mesh): 18 s on 4 vCPUs (AMD EPYC)."]}}